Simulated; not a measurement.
{"series": "Core levels of the products of the adsorption of the methylaluminium chlorides on bare Cu₂O(111)", "what_changes": "the number of Cl", "about": "These values are gathered from the members' own records, and the series may have further members that aren't given here. A pair of members is compared in the methods that have both. The methods disagree on it if two put it in opposite orders, each by more than any stated margin, and it's otherwise too close to tell if one is within that margin. Signs are counted likewise. A percentage is null where the mean size is within the margin. Agreement between methods doesn't show that they're right.", "quantities": [{"quantity": "Al 2p3/2 binding energy from the clean face's vacuum level, in eV", "methods_and_checks": ["Plane-wave PAW DFT in VASP 6.6.1, as the difference of total energies with and without a core hole, corrected on a surface for the hole's periodic images. Each functional takes the same structure, which r²SCAN+rVV10 in our DFT code relaxed, mostly from a learned potential's proposal. Each element's binding energies are tied to one measured line, so the functionals' agreement on their size shows little, and it's their changes between members that test them. The runs have a frozen core, and on our test molecules r²SCAN's 2p shifts of Al, Si, P and S were on average 6 to 7% larger than all-electron PySCF's, by up to 0.6 eV, and some metals' were off by as large a share or more. A small shift whose initial- and final-state parts nearly cancel can be off by a larger one. A member with unlike atoms of an element gives the sort that its note names. Unless the quantity names an element, that atom can be of another element from one member to the next, as the one that binds comes first. Outside metals each face has its own zero, its vacuum level, so a change of binding energy between faces includes that of their potentials, and spectra wouldn't show it as it stands. Members can differ in their site and coverage, and their own records have the known errors."], "members": [{"member": "AlMe3", "note": "2p3/2 of Al in CH3Al, bonded to C, and to 3 O of the surface; its own record has a doubt; its sort is unchecked against measurements", "r²SCAN": 78.47, "HSE06": 78.44, "PBEsol": 78.35}, {"member": "AlMe2Cl", "note": "2p3/2 of Al in CH3AlCl, bonded to C and Cl, and to 2 O of the surface; its sort is unchecked against measurements", "r²SCAN": 79.39, "HSE06": 79.41, "PBEsol": 79.24}], "agreement": {"margin": 0.1, "all methods": {"on_each_member's_sign": {"agree": 2, "disagree": 0}, "on_each_pair's_order": {"agree": 1, "disagree": 0}}, "HSE06 against r²SCAN": {"on_each_member's_sign": {"agree": 2, "disagree": 0}, "on_each_pair's_order": {"agree": 1, "disagree": 0}, "mean_difference": -0.005, "mean_absolute_difference_as_percent_of_the_mean_size": 0.0, "mean_absolute_difference_in_changes_between_members_as_percent_of_their_mean_size": 5.4}, "PBEsol against r²SCAN": {"on_each_member's_sign": {"agree": 2, "disagree": 0}, "on_each_pair's_order": {"agree": 1, "disagree": 0}, "mean_difference": -0.135, "mean_absolute_difference_as_percent_of_the_mean_size": 0.2, "mean_absolute_difference_in_changes_between_members_as_percent_of_their_mean_size": 3.3}}}, {"quantity": "shift of the named atom's line from the free molecule's, in eV", "methods_and_checks": ["Plane-wave PAW DFT in VASP 6.6.1, as the difference of total energies with and without a core hole, corrected on a surface for the hole's periodic images. Each functional takes the same structure, which r²SCAN+rVV10 in our DFT code relaxed, mostly from a learned potential's proposal. Each element's binding energies are tied to one measured line, so the functionals' agreement on their size shows little, and it's their changes between members that test them. The runs have a frozen core, and on our test molecules r²SCAN's 2p shifts of Al, Si, P and S were on average 6 to 7% larger than all-electron PySCF's, by up to 0.6 eV, and some metals' were off by as large a share or more. A small shift whose initial- and final-state parts nearly cancel can be off by a larger one. A member with unlike atoms of an element gives the sort that its note names. Unless the quantity names an element, that atom can be of another element from one member to the next, as the one that binds comes first. Outside metals each face has its own zero, its vacuum level, so a change of binding energy between faces includes that of their potentials, and spectra wouldn't show it as it stands. Members can differ in their site and coverage, and their own records have the known errors."], "members": [{"member": "AlMe3", "note": "2p3/2 of Al in CH3Al, bonded to C, and to 3 O of the surface; counted from free AlMe3's Al bonded to 3 C; its own record has a doubt; its sort is unchecked against measurements", "r²SCAN": -0.87, "HSE06": -0.87, "PBEsol": -0.96}, {"member": "AlMe2Cl", "note": "2p3/2 of Al in CH3AlCl, bonded to C and Cl, and to 2 O of the surface; counted from free AlMe2Cl's Al bonded to 2 C and Cl; its sort is unchecked against measurements", "r²SCAN": -1.06, "HSE06": -1.02, "PBEsol": -1.13}], "agreement": {"margin": 0.1, "all methods": {"on_each_member's_sign": {"agree": 2, "disagree": 0}, "on_each_pair's_order": {"agree": 1, "disagree": 0}}, "HSE06 against r²SCAN": {"on_each_member's_sign": {"agree": 2, "disagree": 0}, "on_each_pair's_order": {"agree": 1, "disagree": 0}, "mean_difference": 0.02, "mean_absolute_difference_as_percent_of_the_mean_size": 2.1, "mean_absolute_difference_in_changes_between_members_as_percent_of_their_mean_size": 21.1}, "PBEsol against r²SCAN": {"on_each_member's_sign": {"agree": 2, "disagree": 0}, "on_each_pair's_order": {"agree": 1, "disagree": 0}, "mean_difference": -0.08, "mean_absolute_difference_as_percent_of_the_mean_size": 8.3, "mean_absolute_difference_in_changes_between_members_as_percent_of_their_mean_size": 10.5}}}, {"quantity": "C 1s binding energy from the clean face's vacuum level, in eV", "methods_and_checks": ["Plane-wave PAW DFT in VASP 6.6.1, as the difference of total energies with and without a core hole, corrected on a surface for the hole's periodic images. Each functional takes the same structure, which r²SCAN+rVV10 in our DFT code relaxed, mostly from a learned potential's proposal. Each element's binding energies are tied to one measured line, so the functionals' agreement on their size shows little, and it's their changes between members that test them. The runs have a frozen core, and on our test molecules r²SCAN's 2p shifts of Al, Si, P and S were on average 6 to 7% larger than all-electron PySCF's, by up to 0.6 eV, and some metals' were off by as large a share or more. A small shift whose initial- and final-state parts nearly cancel can be off by a larger one. A member with unlike atoms of an element gives the sort that its note names. Unless the quantity names an element, that atom can be of another element from one member to the next, as the one that binds comes first. Outside metals each face has its own zero, its vacuum level, so a change of binding energy between faces includes that of their potentials, and spectra wouldn't show it as it stands. Members can differ in their site and coverage, and their own records have the known errors."], "members": [{"member": "AlMe3", "note": "1s of C in CH3, bonded to 3 H, and to O of the surface; its own record has a doubt; its sort is unchecked against measurements. Its energy was slow to settle, probably as electrons drifted into a level that the hole pulls down, so every functional's value may include some or all of that transfer.", "r²SCAN": 291.22, "HSE06": 291.3, "PBEsol": 291.12}, {"member": "AlMe2Cl", "note": "1s of C in CH3, bonded to 3 H, and to O of the surface; its own record has a doubt; its sort is unchecked against measurements. Its energy was slow to settle, probably as electrons drifted into a level that the hole pulls down, so every functional's value may include some or all of that transfer.", "r²SCAN": 291.68, "HSE06": 291.79, "PBEsol": 291.6}], "agreement": {"margin": 0.1, "all methods": {"on_each_member's_sign": {"agree": 2, "disagree": 0}, "on_each_pair's_order": {"agree": 1, "disagree": 0}}, "HSE06 against r²SCAN": {"on_each_member's_sign": {"agree": 2, "disagree": 0}, "on_each_pair's_order": {"agree": 1, "disagree": 0}, "mean_difference": 0.095, "mean_absolute_difference_as_percent_of_the_mean_size": 0.0, "mean_absolute_difference_in_changes_between_members_as_percent_of_their_mean_size": 6.5}, "PBEsol against r²SCAN": {"on_each_member's_sign": {"agree": 2, "disagree": 0}, "on_each_pair's_order": {"agree": 1, "disagree": 0}, "mean_difference": -0.09, "mean_absolute_difference_as_percent_of_the_mean_size": 0.0, "mean_absolute_difference_in_changes_between_members_as_percent_of_their_mean_size": 4.3}}}, {"quantity": "shift from the substrate's own line, of a surface atom that the species has changed, in eV", "methods_and_checks": ["Plane-wave PAW DFT in VASP 6.6.1, as the difference of total energies with and without a core hole, corrected on a surface for the hole's periodic images. Each functional takes the same structure, which r²SCAN+rVV10 in our DFT code relaxed, mostly from a learned potential's proposal. Each element's binding energies are tied to one measured line, so the functionals' agreement on their size shows little, and it's their changes between members that test them. The runs have a frozen core, and on our test molecules r²SCAN's 2p shifts of Al, Si, P and S were on average 6 to 7% larger than all-electron PySCF's, by up to 0.6 eV, and some metals' were off by as large a share or more. A small shift whose initial- and final-state parts nearly cancel can be off by a larger one. A member with unlike atoms of an element gives the sort that its note names. Unless the quantity names an element, that atom can be of another element from one member to the next, as the one that binds comes first. Outside metals each face has its own zero, its vacuum level, so a change of binding energy between faces includes that of their potentials, and spectra wouldn't show it as it stands. Members can differ in their site and coverage, and their own records have the known errors."], "members": [{"member": "AlMe3", "note": "1s of surface O bonded to Cu, and to C and Al of the species; the mean of 1 at 0.72 and 1 at 1.13 in r²SCAN; its own record has a doubt; its sort is unchecked against measurements", "r²SCAN": 0.92, "HSE06": 0.97, "PBEsol": 0.75}, {"member": "AlMe2Cl", "note": "1s of surface O bonded to Cu, and to C and Al of the species; its sort is unchecked against measurements", "r²SCAN": 1.78, "HSE06": 1.88, "PBEsol": 1.61}], "agreement": {"margin": 0.1, "all methods": {"on_each_member's_sign": {"agree": 2, "disagree": 0}, "on_each_pair's_order": {"agree": 1, "disagree": 0}}, "HSE06 against r²SCAN": {"on_each_member's_sign": {"agree": 2, "disagree": 0}, "on_each_pair's_order": {"agree": 1, "disagree": 0}, "mean_difference": 0.075, "mean_absolute_difference_as_percent_of_the_mean_size": 5.6, "mean_absolute_difference_in_changes_between_members_as_percent_of_their_mean_size": 5.8}, "PBEsol against r²SCAN": {"on_each_member's_sign": {"agree": 2, "disagree": 0}, "on_each_pair's_order": {"agree": 1, "disagree": 0}, "mean_difference": -0.17, "mean_absolute_difference_as_percent_of_the_mean_size": 12.6, "mean_absolute_difference_in_changes_between_members_as_percent_of_their_mean_size": 0.0}}}]}